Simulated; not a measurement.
{"formula": "MgZr4SnC2", "space_group": "P-6m2", "property": "plasma frequency and Fermi velocity", "method": {"name": "r²SCAN", "program": "The DFT code and BoltzTraP2 26.3.1", "known_error": "In our tests on 28 metals, its plasma frequencies missed the measured ones by 13% in the median and were mostly too high, most of all in the magnets Fe and FeSn, at 1.7 and 2.6 times the measured."}, "notes": ["BoltzTraP2 interpolated the bands from 735 irreducible k-points. The sums over the Fermi surface are at 300 K, without spin–orbit coupling. The plasma frequency is Drude's, unscreened. All electrons are taken to have one mean free path λ, which isn't calculated. Correlations that make electrons heavier are left out."], "values": {"plasma_frequency_eV": 3.58, "rms_fermi_velocity_1e5_m_per_s": 4.67, "resistivity_times_mean_free_path_1e-16_ohm_m2": 20.5, "lowest_plasma_frequency_eV": 1.62, "highest_plasma_frequency_eV": 4.23, "resistivity_times_mean_free_path_along_best_axis_1e-16_ohm_m2": 15.0, "resistivity_times_mean_free_path_along_worst_axis_1e-16_ohm_m2": 75.5}, "structure": {"cell": {"a": 3.358, "c": 15.267}, "sites": [["Mg", "1a", 0, 0, 0], ["Zr", "2g", 0, 0, 0.3405], ["Zr", "2h", "1/3", "2/3", 0.1777], ["Sn", "1d", "1/3", "2/3", 0.5], ["C", "2i", "2/3", "1/3", 0.2585]], "relaxed_in": "r²SCAN", "starting_structure": "a calculated one from the Open Quantum Materials Database"}, "ground_state": {"method": "r²SCAN", "program": "dft", "energy_above_hull_meV_per_atom": 45, "magnetic_order": "none"}, "notes_on_the_results": {"notes": ["The plasma frequency is 4.23 eV in the ab plane and 1.62 along c, with a root mean square of 3.58. On their own k-mesh, these sums have 0.42 states per eV and atom at the Fermi level.", "The resistivity times λ is 15.0 × 10⁻¹⁶ Ω m² in the ab plane and 75.5 along c, with a harmonic mean of 20.5."]}, "run_times": {"this_property": ["r²SCAN single point with band energies, 2 runs (8 atoms, 432 k-points): 16 s (bands at 48 k-points) and 25 s (bands at 132 k-points) on 4 vCPUs (AMD EPYC).", "r²SCAN single point with band energies, 5 runs (8 atoms, 432 k-points): from 11 s (bands at 300 k-points) to 18 s (bands at 735 k-points) on 16 vCPUs (AMD EPYC), summing to 77 s.", "BoltzTraP2, band interpolation and Boltzmann transport, 4 runs (8 atoms): from 4 s (5 bands, 48 irreducible k-points) to 9 s (6 bands, 735 irreducible k-points) on 4 vCPUs (AMD EPYC), summing to 22 s.", "Together these used 25 vCPU-minutes."]}}